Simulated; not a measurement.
{"formula": "ScHf2Zr3N6", "space_group": "C2/m", "property": "electric field gradients and quadrupole couplings", "method": {"name": "r²SCAN", "program": "dft", "known_error": "In our tests on 74 crystals, 83 quadrupole couplings of various elements lay typically 10% from the measured ones, and within 25% four times in five, though small ones can be far off."}, "notes": ["The gradients are for atoms at rest. Vzz is the tensor's principal value of largest size. A coupling is the size of eQVzz/h, for the isotope's tabulated quadrupole moment Q (Stone, IAEA, INDC(NDS)-0833, 2021). A site's number counts its element's sites in the structure's order.", "Spin–orbit coupling is left out, which can move the gradients at and beside Hf. In our tests it moved some heavy elements' by next to nothing, and Bi's in Bi₂Se₃ by over half."], "caution": "Some of these results are doubtful; see the notes after them.", "values": {"sites": {"Sc": {"Vzz_1e21_V_per_m2": -0.42, "asymmetry": 0.52, "Vzz_axis": "at 12° to its shortest bond (to N)", "isotope": "45Sc", "quadrupole_coupling_size_MHz": 2.22, "highest_NQR_line_MHz": 0.462}, "Hf": {"Vzz_1e21_V_per_m2": 2.26, "asymmetry": 0.37, "isotope": "177Hf", "quadrupole_coupling_size_MHz": 184, "highest_NQR_line_MHz": 38.9}, "Zr1": {"Vzz_1e21_V_per_m2": -1.18, "asymmetry": 0.75, "isotope": "91Zr", "quadrupole_coupling_size_MHz": 5.04, "highest_NQR_line_MHz": 1.39}, "Zr2": {"Vzz_1e21_V_per_m2": -1.14, "asymmetry": 0.72, "isotope": "91Zr", "quadrupole_coupling_size_MHz": 4.85, "highest_NQR_line_MHz": 1.34}, "N1": {"Vzz_1e21_V_per_m2": 0.15, "asymmetry": 0.67, "isotope": "14N", "quadrupole_coupling_size_MHz": 0.074, "highest_NQR_line_MHz": 0.068}, "N2": {"Vzz_1e21_V_per_m2": -0.07, "asymmetry": 0.81, "isotope": "14N", "quadrupole_coupling_size_MHz": 0.032, "highest_NQR_line_MHz": 0.031}}}, "structure": {"cell": {"a": 5.562, "b": 9.629, "c": 5.593, "beta": 109.36}, "sites": [["Sc", "2a", 0, 0, 0], ["Hf", "4g", 0, 0.3337, 0], ["Zr", "2d", 0, 0.5, 0.5], ["Zr", "4h", 0, 0.1635, 0.5], ["N", "4i", 0.2542, 0, 0.7616], ["N", "8j", 0.2478, 0.1675, 0.2422]], "relaxed_in": "r²SCAN", "starting_structure": "a calculated one from the Alexandria database"}, "ground_state": {"method": "r²SCAN", "program": "dft", "energy_above_hull_meV_per_atom": 23, "magnetic_order": "none"}, "notes_on_the_results": {"notes": ["At Hf, Zr1, Zr2, N1 and N2, a coarser mesh of k-points may change the gradient by up to a quarter, or by 0.04 × 10²¹ V/m² where it is small.", "Where the asymmetry is near 1, Vzz's sign and axis say little."]}, "run_times": {"this_property": ["r²SCAN single point with electric field gradients, 2 runs (12 atoms): 13 s (600 k-points) and 23 s (1,584 k-points) on 16 vCPUs (AMD EPYC)."]}}